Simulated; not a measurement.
{"step": "CH3OH* → CH2OH* + H*", "covered_by": "Cl*, 6 in the cell, or 5.9 a nm²", "face": "Ru(0001)", "about": "Part of a network of reactions for the thermal atomic layer deposition of Ru on itself. The slab was cut from the crystal at rev-vdW-DF2's lattice (a = 2.711, c = 4.276 Å), and is 6.4 Å thick, with its lowest 50% of atoms held. In rev-vdW-DF2's tests of this slab with Cl, CO and an adatom, a finer k-mesh than the energies' moved an energy of adsorption by up to 0.01 eV (0.5%), a wider cell (where the site was the same) by 0.01 eV (0.6%), and more held layers by 0.07 eV (3.3%), where the percentages are of those energies' mean size.", "method": "Plane-wave PAW DFT in our DFT code. rev-vdW-DF2 made the structures and vibrations, from starts that learned potentials proposed, and r²SCAN+rVV10, optB88-vdW and RPBE are single points on those structures. optB88-vdW is close kin to rev-vdW-DF2, so their agreement shows little. RPBE has no dispersion, so it binds large fragments too weakly, to the slab and to each other. A star marks what is adsorbed. Energies are electronic, with no zero-point energy unless they say so. PET-MAD ran with D3 dispersion. The slab is Ru64, with its lowest 32 atoms held, in a cell of 1.02 nm² by 22.5 Å, with a dipole correction. Its k-mesh is 2×2 shifted for structures and 3×3 shifted for energies, which are extrapolated from a Gaussian smearing of 0.2 eV. Each energy had a search for lower electronic states. rev-vdW-DF2's also tested for a magnet, and the other methods have spin only where it found one. In a bond or a structure the slab's atoms are marked (s) and the layer's (l), and z is from the slab's highest atom under the layer alone. Atoms count as bonded within 1.22 times the sum of their covalent radii plus 0.1 Å, and hollows of different stacking aren't told apart. Wavenumbers are with the slab held still, so by the reduced mass the stretch of a bond to one of its atoms is too low, by up to about half where that atom is much the lighter. The layer is held still too, so the stretch of a heavy atom's bond to one of its light atoms can be several times too low. The layer's copies are spectators, and whatever the equation names is added to them. Every structure has that same count, which stay whole on the slab but are arranged anew, and its energy is taken against the layer alone, as its own search arranged it, which needn't be the lowest way. What is added can squeeze the spectators into the rest of a small cell, which can cost more than on a wide face at this coverage. Only a metal atom that is added, bare or in a complex, may bond to spectators, and not if one of its ligands is their like. Any other bond to one counts as another species, and so as another step. Whether such a layer would form, or last at a process's temperature, isn't tested here. Each reactant and product is at its lowest found, in a cell of its own with the whole layer.", "the_layer_alone_in_rev-vdW-DF2": {"copies_by_their_bonds": {"Cl to 3 Ru": 4, "Cl to 2 Ru": 2}}, "search": "The learned potential PET-MAD began 18 scans and 40 guesses with the bonds half made, tried tops in 112 further arrangements of the spectators, and refined the lowest. DFT tried 3 of its lowest paths, and a lower one may exist. Moves between sites, of the spectators too, are taken to be faster than the step.", "known_errors": ["Against 15 barriers of small molecules on Ru, Rh, Ir and NiAl, derived from measurements (three are those of functionals that match molecular beams, one of them RPBE), the mean absolute error was 0.41 eV (46% of the mean size) in rev-vdW-DF2, 0.50 (55%) in r²SCAN+rVV10, 0.35 (39%) in optB88-vdW and 0.16 (18%) in RPBE. On average rev-vdW-DF2 put the 7 from the gas 0.56 eV (77%) too low, the 5 splittings on the surface 0.29 eV (31%) too low and the 3 recombinations 0.28 eV (22%) too high. In rev-vdW-DF2, 29 differences between them of over 0.2 eV (0.87 on average) were 58% off, and 86% had the right sign. So rev-vdW-DF2 missed our pass mark (0.2 eV and 25%, with differences under 50% off and 85% right in sign). RPBE met it. Trends between faces are barely tested. No measured case had a halogen, a precursor or a large ligand, or was on Mo or a silicide.", "That check is of clean faces. Among spectators only two values were checked, water's binding among O on Ru and CO's barrier to burning among O on Rh (with 0.44 of a layer, against the measured 0.5), and the mean absolute error was 0.18 eV (20% of the mean size) in rev-vdW-DF2, 0.33 (37%) in r²SCAN+rVV10, 0.18 (21%) in optB88-vdW and 0.27 (30%) in RPBE. These are too few for a pass.", "A lower arrangement may exist. A fragment that is no step's reactant has seldom had such a start.", "Of 161 random states and tops on covered faces, a search twice as long from another seed found one lower by over 0.1 eV for 29 (18%), by 1.12 eV at most, and only a higher one for 25. It found one for 1 of the 2 that had none.", "In 14 random cases with no spin in the narrower cells, VASP's r²SCAN+rVV10 gave the saddles' heights over their two ends within 0.008 eV of this program's on average (1.0% of their mean size), and 0.04 eV at worst."], "outcome": "The top is a saddle that was converged on DFT's forces, with a negative curvature along its mode. DFT relaxations from its two sides gave the structures before and after it. Those could stop at 0.05 eV/Å, so either may be a shelf and no true minimum.", "top_above_the_reactants_eV": {"covered": {"rev-vdW-DF2": 0.89, "r²SCAN+rVV10": 0.94, "optB88-vdW": 1.0, "RPBE": 1.1, "range": "0.21 eV, 21% of their mean size (0.11 eV without RPBE)"}, "clean": {"rev-vdW-DF2": 0.66, "r²SCAN+rVV10": 0.64, "optB88-vdW": 0.77, "RPBE": 0.88}}, "top_above_the_free_molecule_eV": {"covered": {"rev-vdW-DF2": -0.01, "r²SCAN+rVV10": -0.13, "optB88-vdW": -0.01, "RPBE": 0.95, "range": "1.08 eV, 393% of their mean size (0.12 eV without RPBE)", "signs": "differ, but only by RPBE's"}, "clean": {"rev-vdW-DF2": -0.1, "r²SCAN+rVV10": -0.27, "optB88-vdW": -0.01, "RPBE": 0.76}}, "top_above_the_products_eV": {"covered": {"rev-vdW-DF2": 0.66, "r²SCAN+rVV10": 0.71, "optB88-vdW": 0.68, "RPBE": 0.63, "range": "0.08 eV, 12% of their mean size (0.05 eV without RPBE)"}, "clean": {"rev-vdW-DF2": 0.91, "r²SCAN+rVV10": 0.99, "optB88-vdW": 0.87, "RPBE": 0.81}}, "reaction_energy_eV": {"covered": {"rev-vdW-DF2": 0.22, "r²SCAN+rVV10": 0.23, "optB88-vdW": 0.31, "RPBE": 0.47, "range": "0.25 eV, 81% of their mean size (0.09 eV without RPBE)", "signs": "agree"}, "clean": {"rev-vdW-DF2": -0.25, "r²SCAN+rVV10": -0.35, "optB88-vdW": -0.1, "RPBE": 0.07}}, "rise_of_the_top_from_the_clean_face_eV": {"rev-vdW-DF2": 0.09, "r²SCAN+rVV10": 0.14, "optB88-vdW": 0.0, "RPBE": 0.19, "range": "0.19 eV, 181% of their mean size (0.14 eV without RPBE)", "signs": "too near zero to tell"}, "rates": {"about": "By transition-state theory, at kT/h over the highest in free energy of the top and the two sides, with no tunnelling, diffusion or count of equivalent paths. Where two fragments meet, a constant is per site, and is to be multiplied by both coverages. The adsorbate's atoms vibrate harmonically on a rigid slab, with imaginary modes and those under 50 cm⁻¹ raised to that, which understates the entropy of what is loosely bound. They leave out the layer's own vibrations and the entropy of its arrangements.", "°C": [200, 300, 400], "forward": {"rev-vdW-DF2_zero_point_change_to_the_top_eV": -0.18, "rev-vdW-DF2_prefactor_over_the_top_at_300_°C_per_s": "1.0e+12", "log10_rate_constant_per_s": {"rev-vdW-DF2": [4.5, 5.8, 6.8], "r²SCAN+rVV10": [3.9, 5.4, 6.4], "optB88-vdW": [3.3, 4.9, 5.9], "RPBE": [2.2, 3.9, 5.2], "range": [2.3, 1.9, 1.6], "range_without_RPBE": [1.2, 0.9, 0.9]}}, "backward": {"rev-vdW-DF2_zero_point_change_to_the_top_eV": -0.03, "rev-vdW-DF2_prefactor_over_the_top_at_300_°C_per_s": "1.5e+13", "log10_rate_constant_per_s": {"rev-vdW-DF2": [6.4, 7.6, 8.5], "r²SCAN+rVV10": [5.9, 7.3, 8.2], "optB88-vdW": [6.2, 7.5, 8.4], "RPBE": [6.8, 7.9, 8.8], "range": [0.9, 0.6, 0.6], "range_without_RPBE": [0.5, 0.3, 0.3]}}, "from_the_gas": {"about": "Of an ideal gas that is trapped at every collision, and then either leaves or takes this step, on 15 sites a nm². It assumes a free way to where the path begins, which may be a ready hole in the layer, so the real chance may be orders of magnitude lower.", "collisions_per_site_and_s_at_10_Pa": [14000.0, 13000.0, 12000.0], "log10_chance_per_collision_if_the_way_in_is_free": {"rev-vdW-DF2": [-3.5, -3.6, -3.7], "r²SCAN+rVV10": [-2.2, -2.5, -2.8], "optB88-vdW": [-3.5, -3.6, -3.7], "RPBE": [-13.7, -12.0, -10.8], "range": [11.5, 9.5, 8.0], "range_without_RPBE": [1.3, 1.1, 0.9]}}}, "in_rev-vdW-DF2": {"apart": {"CH3OH*": "O to 1 Ru", "CH2OH*": "C to 1 Ru; O to 1 Ru", "H*": "H to 3 Ru"}, "along_the_path": {"before": {"eV_against_the_top_on_the_structures_mesh": -0.67, "parting_C1–H4_Å": 1.1, "bonded": "O to 1 Ru"}, "top": {"eV_against_the_top_on_the_structures_mesh": 0.0, "parting_C1–H4_Å": 1.56, "bonded": "C to 1 Ru; H to 1 Ru; O to 1 Ru"}, "after": {"eV_against_the_top_on_the_structures_mesh": -0.43, "parting_C1–H4_Å": 2.32, "bonded": "C to 1 Ru; H to 3 Ru; O to 1 Ru"}}, "at_the_top": {"bonds_to_the_slab_Å": {"C1–Ru(s)": [2.3], "H4–Ru(s)": [1.7], "O5–Ru(s)": [2.2]}, "own_bonds_Å": {"C1–H2": 1.1, "C1–H3": 1.1, "C1–O5": 1.43, "O5–H6": 1.0}, "bader_charge_e": -0.07, "bader_charges_e": {"C1": 0.3, "H2": 0.09, "H3": 0.06, "H4": -0.04, "O5": -1.06, "H6": 0.59}, "work_function_eV": {"the_layer_alone": 5.26, "with_it": 5.08}, "wavenumbers_cm-1": "949i 152 181 231 303 360 469 721 764 928 1099 1161 1278 1401 1746 2957 3030 3060", "to_the_nearest_spectators_Å": ["H6–Cl(l) 2.06", "H2–Cl(l) 2.89", "H4–Cl(l) 3.10"], "structure_Å": "C1 0.00 0.00 2.24; H2 0.40 -0.99 2.51; H3 0.28 0.73 3.01; H4 0.66 1.05 1.30; O5 -1.43 -0.07 2.13; H6 -1.90 0.74 2.48; Ru(s) 0.70 -0.11 0.05; Ru(s) -1.95 -0.11 0.00; Cl(l) -3.46 2.09 2.38; Cl(l) 1.48 -3.63 2.05; Cl(l) -0.53 3.84 1.92"}}, "doubts": ["The barrier to getting through the layer from the gas has no estimate here, and may be what limits this step."], "run_times": ["a search for a fragment's layers with the learned potential PET-MAD (77 atoms): 969 s on 16 vCPUs (AMD EPYC).", "anneals by molecular dynamics, and relaxations with a learned potential, and not DFT (70 atoms): 92 s on one shared H100.", "relaxations with a learned potential, and not DFT (70 atoms): 1 s on one shared H100.", "rev-vdW-DF2 relaxation of a slab in our DFT code, 4 runs (70 atoms): 33 to 39 s each on 16 vCPUs (AMD EPYC).", "rev-vdW-DF2 single point on a slab in our DFT code, with a search for lower electronic states, 3 runs (70 to 76 atoms): 41 to 495 s each on 16 vCPUs (AMD EPYC, Intel Xeon).", "a search for a fragment's poses with the learned potential PET-MAD (70 atoms): 134 s on 16 vCPUs (AMD EPYC).", "a search for a step's saddles with the learned potential PET-MAD, 2 runs (70 to 76 atoms): 579 to 2,258 s each on 16 vCPUs (AMD EPYC, Intel Xeon).", "a search for a fragment's poses among spectators with the learned potential PET-MAD (76 atoms): 350 s on 16 vCPUs (Intel Xeon).", "rev-vdW-DF2 search for a saddle and its ends in our DFT code, with the learned potential PET-MAD choosing the steps (76 atoms): 1,375 s on 16 vCPUs (Intel Xeon).", "r²SCAN+rVV10 single point on a slab in our DFT code, with a search for lower electronic states, 2 runs (70 to 76 atoms): 155 to 159 s each on 16 vCPUs (AMD EPYC, Intel Xeon).", "optB88-vdW single point on a slab in our DFT code, with a search for lower electronic states, 2 runs (70 to 76 atoms): 43 to 146 s each on 16 vCPUs (AMD EPYC, Intel Xeon).", "RPBE single point on a slab in our DFT code, with a search for lower electronic states, 2 runs (70 to 76 atoms): 26 to 58 s each on 16 vCPUs (AMD EPYC).", "rev-vdW-DF2 force constants of an adsorbate by finite differences in our DFT code (76 atoms): 1,171 s on 16 vCPUs (Intel Xeon)."]}